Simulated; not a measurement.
{"formula": "Y2Ga", "space_group": "Pmmn", "property": "relaxed structure and formation energy", "method": {"name": "r²SCAN", "program": "dft", "known_error": "On alloys and other crystals with few anions or none in our tests, it missed measured formation enthalpies by 0.05 eV per atom and volumes by 1.5% on average. Its competing phases and elements may have used any of our builds. Put on one zero, their energies agreed within 0.13 meV per atom in nine of ten, but about one magnetic run in fifty ended in another state."}, "notes": ["A learned potential took the relaxation's first steps, and DFT finished it. No distortion of lower symmetry was looked for, except any that an order of spins or orbitals brings, so the crystal may be unstable against one.", "The hull is built from a list of measured and predicted phases of these elements, in the same method. Most of those were relaxed by a learned potential and then loosely by DFT, which in a few left the potential's cell as it was.", "In our tests the cohesive energies of 22 transition metals missed by 0.4 eV per atom on average, and a compound carries its elements' errors in proportion.", "The states at the Fermi level are averaged over about 0.1 eV.", "A label such as Y1 counts that element's sites, in the structure's order.", "The formation energy is relative to hcp Y (ferromagnetic in r²SCAN, unlike the real metal; the moments lower that metal by about 40 meV per Y atom) and α-Ga."], "caution": "Some of these results are doubtful; see the notes after them.", "structure": {"origin_choice": 2, "cell": {"a": 5.213, "b": 6.621, "c": 8.884}, "sites": [["Y", "2a", 0.25, 0.25, 0.0755], ["Y", "2b", 0.25, 0.75, 0.404], ["Y", "4e", 0.25, 0.5129, 0.7392], ["Ga", "2a", 0.25, 0.25, 0.4154], ["Ga", "2b", 0.25, 0.75, 0.0748]], "relaxed_in": "r²SCAN", "before_relaxation": {"source": "a calculated one from the Alexandria database", "space_group": "P6_3/mmc", "cell": {"a": 5.184, "c": 6.636}, "sites": [["Y", "2a", 0, 0, 0], ["Y", "2c", "1/3", "2/3", 0.25], ["Ga", "2d", "1/3", "2/3", 0.75]]}}, "values": {"formation_energy_eV_per_atom": -0.472, "energy_above_hull_meV_per_atom": 73, "cohesive_energy_eV_per_atom": 4.16, "band_gap_eV": 0.0, "states_at_fermi_level_per_eV_per_atom": 0.53, "unenhanced_sommerfeld_coefficient_mJ_per_K2_per_mol_of_atoms": 1.24, "density_g_per_cm3": 5.36, "volume_Å3_per_atom": 25.56, "magnetic_order": "ferromagnetic", "kind_of_order_is_decided_in_this_method": true, "net_moment_μB_per_formula_unit": 0.89, "dimensions_of_bonding": 3, "is_polar": false, "nearest_neighbours_Å": {"Y–Ga": 2.92, "Y–Y": 3.14}, "neighbours": {"Y1": "5 Ga (2 at 2.93, 1 at 3.02 and 2 at 3.31 Å) and 6 Y at 3.46 Å", "Y2": "5 Ga (1 at 2.92, 2 at 3.06 and 2 at 3.31 Å) and 6 Y (2 at 3.37 and 4 at 3.38 Å)", "Y3": "8 Y at 3.14 to 3.48 Å and 6 Ga at 3.34 to 3.54 Å", "Ga1": "11 Y at 3.02 to 3.36 Å", "Ga2": "11 Y (3 at 2.92 to 2.93 and 8 at 3.31 to 3.54 Å)"}, "lowest_mixture_of_other_formulas": [{"formula": "Y3Ga2", "space_group": "I4/mcm", "share_of_atoms": 0.833, "formation_energy_eV_per_atom": -0.653, "structure_is_from": "the Materials Project"}, {"formula": "Y", "share_of_atoms": 0.167}], "energy_above_that_mixture_meV_per_atom": 73}, "notes_on_the_results": {"notes": ["The crystal's relaxation began in space group P6_3/mmc with 6 atoms in the primitive cell, and didn't keep that symmetry.", "Another structure of this formula, one built by analogy with a form of Y₂Al, in space group Pnma, lies 36 meV per atom below the crystal. That structure has a formation energy of −0.508 eV per atom and 26.2 Å³ per atom, and is listed with 12 atoms in its primitive cell. On its own mesh of k-points, that structure's gap is zero in r²SCAN.", "DFT often gives a metal weak moments that the real one lacks, so this one's may not be real."]}, "run_times": {"relaxation_and_ground_state": ["The learned potential PET-MAD, first guess at the structure, which DFT may not use (6 atoms): 14 s on 4 vCPUs (Intel Xeon).", "r²SCAN single point, 9 runs (6 atoms): from 4 s (294 k-points, light settings) to 14 s (1,152 k-points, spin-polarised) on 4 vCPUs (AMD EPYC), summing to 91 s.", "r²SCAN single point, 9 runs (spin-polarised): from 10 s (12 atoms, 144 k-points, light settings) to 66 s (24 atoms, 288 k-points) on 16 vCPUs (AMD EPYC), summing to 4.0 min.", "r²SCAN relaxation, 4 runs (spin-polarised): from 8 s (6 atoms, 384 k-points, 5 steps) to 3.3 min (24 atoms, 288 k-points, 10 steps) on 16 vCPUs (AMD EPYC), summing to 6.0 min.", "r²SCAN single point (6 atoms, 294 k-points, spin-polarised, light settings): 56 s on 4 vCPUs (AMD EPYC).", "r²SCAN single point with band energies (12 atoms, 280 k-points, bands at 150 k-points, spin-polarised): 27 s on 16 vCPUs (AMD EPYC).", "Together these used 3.0 vCPU-hours."]}}